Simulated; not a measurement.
{"step": "cyclo[CH2CH2CH2CHCH]* → cyclo[CH2CH2CHCHCH]* + H*", "face": "Cu(111)", "about": "Part of a network of reactions for the thermal atomic layer deposition of Cu on itself. The slab was cut from the crystal at rev-vdW-DF2's lattice (a = 3.608 Å), and is 6.2 Å thick, with its lowest 50% of atoms held. In rev-vdW-DF2's tests of this slab with Cl, CO and an adatom, a finer k-mesh than the energies' moved an energy of adsorption by up to 0.02 eV (1.4%), a wider cell (where the site was the same) by 0.03 eV (2.2%), and more held layers by 0.04 eV (3.0%), where the percentages are of those energies' mean size.", "method": "Plane-wave PAW DFT in our DFT code. rev-vdW-DF2 made the structures and vibrations, from starts that learned potentials proposed, and r²SCAN+rVV10, optB88-vdW and RPBE are single points on those structures. optB88-vdW is close kin to rev-vdW-DF2, so their agreement shows little, and RPBE has no dispersion, so it binds large fragments too weakly. A star marks what is adsorbed. Each fragment is alone in its cell on a clean face, where a film that grows is crowded and rough. Energies are electronic, with no zero-point energy unless they say so. The slab is Cu64, with its lowest 32 atoms held, in a cell of 0.90 nm² by 22.5 Å, with a dipole correction. Its k-mesh is 2×2 shifted for structures and 4×4 shifted for energies, which are extrapolated from a Gaussian smearing of 0.2 eV. Each energy had a search for lower electronic states. rev-vdW-DF2's also tested for a magnet, and the other methods have spin only where it found one. Wavenumbers are with the slab held still, so by the reduced mass the stretch of a bond to one of its atoms is too low, by up to about half where that atom is much the lighter. Reactants and products are each at their lowest found, and apart, from runs that aren't among those timed here. Free molecules and solids were relaxed in rev-vdW-DF2 too, in cells and meshes of their own, and each method has one cutoff for them and the slab. Atoms count as bonded within 1.22 times the sum of their covalent radii plus 0.1 Å, and hollows of different stacking aren't told apart.", "search": "The learned potential PET-MAD began 18 scans and 40 guesses with the bonds half made, and refined the lowest, which it also tried at 24 other places. Another learned potential climbed from 32 copies of the lowest tops. DFT tried 2 of the lowest paths, and a lower one may exist. Moves between sites and conformers are taken to be faster than the step. One calculator jumped between all these structures, which is the likely cause of any warning on its trajectory's energy.", "known_errors": ["Against 15 barriers of small molecules on Ru, Rh, Ir and NiAl, derived from measurements (three are those of functionals that match molecular beams, one of them RPBE), the mean absolute error was 0.41 eV (46% of the mean size) in rev-vdW-DF2, 0.50 (55%) in r²SCAN+rVV10, 0.35 (39%) in optB88-vdW and 0.16 (18%) in RPBE. On average rev-vdW-DF2 put the 7 from the gas 0.56 eV (77%) too low, the 5 splittings on the surface 0.29 eV (31%) too low and the 3 recombinations 0.28 eV (22%) too high. In rev-vdW-DF2, 29 differences between them of over 0.2 eV (0.87 on average) were 58% off, and 86% had the right sign. So rev-vdW-DF2 missed our pass mark (0.2 eV and 25%, with differences under 50% off and 85% right in sign). RPBE met it. Trends between faces are barely tested. No measured case had a halogen, a precursor or a large ligand, or was on Mo or a silicide.", "A random 162 steps were searched again on PET-MAD alone, about three times as hard and from another seed. In rev-vdW-DF2 its top was over 0.1 eV lower (about 14% of a typical barrier) in 24, and that much higher in 11. Only 10 of the lower ones were converged saddles that lead to the products, and those were at most 0.5 eV lower.", "As a test of the program alone, VASP made r²SCAN+rVV10 single points on the same structures for 1099 steps of smaller fragments without spin. Its barriers differed from our DFT code's by a mean 0.004 eV (0.6% of their mean size), and by at most 0.03."], "outcome": "The top is a saddle that was converged on DFT's forces, with a negative curvature along its mode. DFT relaxations from its two sides gave the structures before and after it. Those could stop at 0.05 eV/Å, so either may be a shelf and no true minimum.", "top_above_the_reactants_eV": {"rev-vdW-DF2": 1.18, "r²SCAN+rVV10": 1.1, "optB88-vdW": 1.29, "RPBE": 1.43, "range": "0.33 eV, 26% of their mean size (0.19 eV without RPBE)"}, "top_above_the_free_molecule_eV": {"rev-vdW-DF2": 0.59, "r²SCAN+rVV10": 0.26, "optB88-vdW": 0.63, "RPBE": 1.86, "range": "1.60 eV, 192% of their mean size (0.37 eV without RPBE)", "signs": "agree"}, "reaction_energy_eV": {"rev-vdW-DF2": 0.66, "r²SCAN+rVV10": 0.49, "optB88-vdW": 0.75, "RPBE": 0.93, "range": "0.44 eV, 62% of their mean size (0.26 eV without RPBE)", "signs": "agree"}, "rates": {"about": "By transition-state theory, at kT/h over the highest in free energy of the top and the two sides, with no tunnelling, diffusion or count of equivalent paths. Where two fragments meet, a constant is per site, and is to be multiplied by both coverages. The adsorbate's atoms vibrate harmonically on a rigid slab, with imaginary modes and those under 50 cm⁻¹ raised to that, which understates the entropy of what is loosely bound.", "°C": [200, 300, 400], "forward": {"rev-vdW-DF2_zero_point_change_to_the_top_eV": -0.2, "rev-vdW-DF2_prefactor_over_the_top_at_300_°C_per_s": "4.5e+12", "log10_rate_constant_per_s": {"rev-vdW-DF2": [2.2, 4.1, 5.4], "r²SCAN+rVV10": [3.0, 4.8, 6.0], "optB88-vdW": [1.0, 3.1, 4.6], "RPBE": [-0.5, 1.9, 3.6], "range": [3.5, 2.9, 2.4], "range_without_RPBE": [2.0, 1.7, 1.4]}}, "backward": {"rev-vdW-DF2_zero_point_change_to_the_top_eV": -0.03, "rev-vdW-DF2_prefactor_over_the_top_at_300_°C_per_s": "1.8e+13", "log10_rate_constant_per_s": {"rev-vdW-DF2": [8.0, 9.0, 9.7], "r²SCAN+rVV10": [7.1, 8.2, 9.0], "optB88-vdW": [7.8, 8.8, 9.5], "RPBE": [8.3, 9.2, 9.9], "range": [1.2, 1.0, 0.9], "range_without_RPBE": [0.9, 0.8, 0.7]}}, "from_the_gas": {"about": "Of an ideal gas that is trapped at every collision, and then either leaves or takes this step, on 15 sites a nm².", "collisions_per_site_and_s_at_10_Pa": [9800.0, 8900.0, 8200.0], "log10_chance_per_collision": {"rev-vdW-DF2": [-8.6, -7.6, -6.9], "r²SCAN+rVV10": [-5.1, -4.8, -4.5], "optB88-vdW": [-9.1, -8.0, -7.3], "RPBE": [-22.2, -18.9, -16.5], "range": [17.1, 14.1, 12.0], "range_without_RPBE": [4.0, 3.2, 2.8]}}}, "in_rev-vdW-DF2": {"apart": {"cyclo[CH2CH2CH2CHCH]*": "no bond to the slab", "cyclo[CH2CH2CHCHCH]*": "C to 1 Cu (×2)", "H*": "H to 3 Cu"}, "along_the_path": {"before": {"eV_against_the_top_on_the_structures_mesh": -1.16, "parting_C5–H6_Å": 1.1, "bonded": "no bond to the slab"}, "top": {"eV_against_the_top_on_the_structures_mesh": 0.0, "parting_C5–H6_Å": 1.69, "bonded": "C to 1 Cu (×2); H to 1 Cu"}, "after": {"eV_against_the_top_on_the_structures_mesh": -0.38, "parting_C5–H6_Å": 2.87, "bonded": "C to 1 Cu; H to 3 Cu"}}, "at_the_top": {"bonds_to_the_slab_Å": {"C1–Cu(s)": [2.2], "C5–Cu(s)": [2.31], "H6–Cu(s)": [1.65]}, "own_bonds_Å": {"C1–C3": 1.41, "C3–C5": 1.44, "C5–C8": 1.53, "C1–C11": 1.52, "C8–C11": 1.55}, "bader_charge_e": -0.21, "bader_charges_e": {"C1": -0.13, "C3": -0.11, "C5": -0.1, "C8": 0.04, "C11": 0.03}, "work_function_eV": {"clean": 5.02, "with_it": 3.98}, "d_band_centre_of_the_bonded_atoms_when_clean_eV": -2.44, "largest_move_of_a_slab_atom_Å": 0.15, "wavenumbers_cm-1": "938i 43 68 79 133 138 194 250 439 536 657 701 751 778 868 879 892 960 977 996 1044 1050 1127 1190 1219 1244 1259 1322 1361 1378 1418 1427 2872 2924 2944 2965 3006 3067 3078", "structure_Å": "C1 0.00 0.00 2.33; H2 0.96 0.45 2.57; C3 -1.16 0.79 2.19; H4 -1.15 1.89 2.15; C5 -2.36 0.03 2.43; H6 -3.29 -0.58 1.16; H7 -3.25 0.57 2.79; C8 -1.94 -1.27 3.10; H9 -2.46 -2.15 2.72; H10 -2.18 -1.19 4.18; C11 -0.40 -1.36 2.90; H12 0.13 -1.53 3.85; H13 -0.13 -2.20 2.24; Cu(s) 0.31 0.13 0.15; Cu(s) -2.27 0.18 0.13"}}, "notes": ["In RPBE the reactant lies above the free molecule at this structure, so that method's rates here mean little.", "No barrier was sought between the gas and its adsorbed state."], "run_times": ["a search for a fragment's poses with the learned potential PET-MAD (77 atoms): 583 s on 16 vCPUs (AMD EPYC).", "a search for a step's saddles with the learned potential PET-MAD (77 atoms): 763 s on 16 vCPUs (Intel Xeon).", "rev-vdW-DF2 search for a saddle and its ends in our DFT code, with the learned potential PET-MAD choosing the steps (77 atoms): 620 s on 16 vCPUs (AMD EPYC).", "rev-vdW-DF2 relaxation of a slab in our DFT code (64 atoms): 33 s on 16 vCPUs (AMD EPYC).", "rev-vdW-DF2 single point on a slab in our DFT code, with a search for lower electronic states, 3 runs (64 to 77 atoms): 61 to 581 s each on 16 vCPUs (AMD EPYC, Intel Xeon).", "r²SCAN+rVV10 single point on a slab in our DFT code, with a search for lower electronic states, 2 runs (64 to 77 atoms): 156 to 327 s each on 16 vCPUs (AMD EPYC, Intel Xeon).", "optB88-vdW single point on a slab in our DFT code, with a search for lower electronic states, 2 runs (64 to 77 atoms): 51 to 64 s each on 16 vCPUs (AMD EPYC).", "RPBE single point on a slab in our DFT code, with a search for lower electronic states, 2 runs (64 to 77 atoms): 40 to 42 s each on 16 vCPUs (AMD EPYC).", "searches for saddles and their ends with a learned potential, and not DFT (77 atoms): 17 s on one shared H100.", "rev-vdW-DF2 force constants of an adsorbate by finite differences in our DFT code, 3 runs (77 atoms): 285 to 872 s each on 16 vCPUs (AMD EPYC, Intel Xeon)."]}